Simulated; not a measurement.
{"formula": "Ba", "space_group": "Im-3m", "property": "sound speeds, the Debye temperature, and rough estimates of the thermal conductivity", "method": {"name": "Christoffel's equation for sound, starting from the crystal as relaxed in vdW-DF-cx", "program": "VASP 6.6.1", "run_in": "vdW-DF-cx", "by_quantity": ["Debye temperature, longitudinal speed of sound, transverse speed of sound: vdW-DF-cx, from the elastic constants"], "in_general": "The elastic constants, from strained cells in the ground state's own method, give the speeds and the Debye temperature. Cahill's model gives the conductivity of a glass, and Slack's formula a rough one for the crystal, with no scattering calculated and the anharmonicity guessed from Poisson's ratio. In our test on 51 measured crystals, with r²SCAN's elastic constants, Slack's was typically off by a factor of 2.6, either way. The ground state's own program gives the stresses. Our own scripts fit the elastic constants to them, and apply the published formulas."}, "values": {"longitudinal_sound_speed_of_a_polycrystal_in_km/s": 2.12, "shear_sound_speed_of_a_polycrystal_in_km/s": 1.26, "Debye_mean_of_the_sound_speeds_in_km/s": 1.33, "highest_sound_speed_in_any_direction_in_km/s": 2.48, "lowest_sound_speed_in_any_direction_in_km/s": 0.81, "acoustic_impedance_of_a_polycrystal_in_MRayl": 8.3, "Debye_temperature_from_the_elastic_constants_in_K": 103, "least_lattice_thermal_conductivity_at_300_K_by_Cahill's_model_in_W/(m_K)": 0.17, "lattice_thermal_conductivity_at_300_K_by_Slack's_formula_in_W/(m_K)": null}, "structure": {"cell": {"a": 4.871}, "sites": [["Ba", "2a", 0, 0, 0]], "relaxed_in": "vdW-DF-cx", "starting_structure": "a measured one from the Crystallography Open Database"}, "notes_on_the_results": {"notes": ["Sound, from the elastic constants by VASP's vdW-DF-cx: in a polycrystal 2.12 km/s lengthwise and 1.26 in shear, from a bulk modulus of 9.3 GPa, a shear modulus of 6.3 GPa and a density of 3.95 g/cm³. Its acoustic impedance is 8.3 MRayl.", "The three waves' speeds in km/s are 1.79, 1.69 and 1.69 along a. Over all directions they range from 0.81 to 2.48.", "Debye temperature: 103 K, from a mean speed of 1.33 km/s, which is over the single crystal's directions and weights the slowest waves most.", "Cahill's model gives 0.17 W/(m K) at 300 K for the conductivity that its lattice would have as a glass, which is roughly the least that it could have.", "In vdW-DF-cx it is a metal, whose electrons carry and scatter heat, so Slack's estimate is left out."]}, "run_times": {"this_calculation": ["The learned potential PET-OMat, finite-difference Hessian to precondition DFT's relaxation, 2 runs (1 atom): 1 s each on 4 vCPUs (AMD EPYC).", "VASP, vdW-DF-cx relaxation in a fixed cell for the elastic constants, 2 runs (1 atom, 19×19×19 k-mesh, 1 step): 43 to 57 s each on 16 vCPUs (AMD EPYC).", "Together these used 27 vCPU-minutes."]}}